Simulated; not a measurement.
{"formula": "AgNi2CoF8", "space_group": "Cmmm", "property": "core-level binding energy in X-ray photoemission", "of": {"line": "Co 2p3/2"}, "method": {"name": "r²SCAN+U (U = 2.4 eV on Ni and 2.3 eV on Co) without the valence electrons' spin–orbit coupling, with a core electron taken out of one atom in a supercell of 48 atoms, and the valence electrons relaxed (ΔSCF)", "program": "dft", "known_error": "We have set no line with a U against a measurement. Without one, r²SCAN's own energies in crystals with a gap were usually too high, by up to 1.3 eV for a 1s line and 3.8 for others."}, "notes": ["Counted from the valence band's top, an energy tells as much of that top as of the atom's charge, and a spectrum that is counted from the Fermi level would lie higher.", "The energies are the calculation's own, with no measured line to set their scale. In the supercell, the DFT code's search for a lower state of the electrons was off. Satellites, vibrations and surfaces are left out.", "The remaining notes are on the crystal's structure and ground state.", "r²SCAN+U can choose the wrong magnetic order, or give one to a crystal that really has none."], "caution": "Some of these results are doubtful; see the notes after them.", "values": {"binding_energy_from_the_valence_band_top_eV": null, "counted_from": "the valence band's top"}, "structure": {"cell": {"a": 6.67, "b": 6.694, "c": 6.491}, "sites": [["Ag", "2a", 0, 0, 0], ["Ni", "4l", 0, 0.5, 0.2586], ["Co", "2d", 0, 0, 0.5], ["F", "4g", 0.3169, 0, 0], ["F", "4h", 0.3048, 0, 0.5], ["F", "8n", 0, 0.2067, 0.2769]], "relaxed_in": "r²SCAN+U (U = 2.4 eV on Ni and 2.3 eV on Co)", "starting_structure": "a calculated one from the Alexandria database"}, "ground_state": {"method": "r²SCAN+U", "program": "dft", "energy_above_hull_meV_per_atom": 36, "magnetic_order": "ferrimagnetic"}, "notes_on_the_results": {"notes": ["The hole leaves the supercell charged, and the permittivity with which that is corrected for couldn't be calculated. So the energies are too low, by up to about 1.5 eV in a supercell of the usual size, and aren't counted as this crystal's values. The range over the sites needs no such correction.", "These are the figures that aren't counted. Co 780.36 eV.", "The spins were started in the crystal's ferrimagnetic order. The calculated moment on Co, if it is real, would split the line into a multiplet. The hole's spin is lined up with it in the cheaper way, and only that one energy is given. Whether the hole leaves its atom in the same spin state isn't checked.", "The DFT code warns that with the hole the electrons may not have ended in the intended state or in the lowest, so that energy is less sure.", "The remaining notes are on the crystal's structure and ground state.", "The crystal has moments on Ag, which has no U, and in our tests on such compounds so narrow a gap in r²SCAN+U was typically a seventh of HSE06's."]}, "run_times": {"this_property": ["r²SCAN+U single point, 2 runs (12 atoms, spin-polarised): 10 s (64 k-points) and 23 s (256 k-points) on 4 vCPUs (AMD EPYC).", "r²SCAN+U ΔSCF core-level binding energy from a ground state and a core-hole run (48 atoms, 16 k-points, spin-polarised): 90 s on 16 vCPUs (AMD EPYC).", "r²SCAN single point (12 atoms, 64 k-points, spin-polarised): 16 s on 4 vCPUs (AMD EPYC).", "r²SCAN ΔSCF core-level binding energy from a ground state and a core-hole run (48 atoms, 4×4×4 k-mesh, spin-polarised): 4.7 min on 16 vCPUs (AMD EPYC).", "Together these used 1.7 vCPU-hours."]}}